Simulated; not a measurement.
{"material": "amorphous In₆₉Zn₂₁W₁₀ oxide", "family": "amorphous oxide semiconductors", "design": {"base": "In", "second": "Zn", "second_percent": 21, "third": "W", "third_percent": 10, "fourth": null, "fourth_percent": 0}, "nominal_atomic_percent": {"In": 27.11, "O": 60.71, "W": 3.93, "Zn": 8.25}, "method": "One cell of this glass, which learned potentials quenched from the melt and DFT then relaxed. One cell's values scatter about the glass's. Springs kept the hot anions from pairing. So fast a quench leaves more disorder than a real glass has, and the composition may really crystallise or unmix. VASP then calculated the cells in r²SCAN+rVV10 at one k-point, without spin. A cell counts as relaxed if no force is over 0.15 eV/Å. A learned potential proposes how the ions follow a strain or a field, and directions in which it slides are pinned. That can leave one cell's modulus a fifth too high. The moduli are Voigt's averages, an upper bound. Neighbours are counted within 1.32 times the cation's usual distance to its three nearest anions, and their means are over the cations. The mean bond length averages each kind of bond's median. The formation energy is from the elements' crystals and molecules, whose runs had their own cutoff and k-meshes, with no correction. The electrons' responses are plain r²SCAN's. ε∞ is from our DFT code, by perturbation theory on a 3×3×3 mesh, with the cells as VASP had relaxed them. The ions' part of κ is VASP's, with Born charges from a finite field at one k-point. The spectrum is VASP's, of independent electrons on a 3×3×3 mesh, with the empty bands raised by HSE06's shift. Tauc's line is fitted where α is 30,000 to 200,000 per cm, and no gap is given where it ends well below the cells' lowest transitions. The index is at 633 nm, from our DFT code's ε∞, with that spectrum's dispersion.", "check_against_measurements": {"summary": "Against measurements on dense films and bulk glasses of oxides and oxynitrides, this method's mean error, and its root-mean-square error in a change, were: density 1% low and 5% (45 cases); Young's modulus 18% low and 21% (29 cases); index 1% high and 3% (34 cases); dielectric constant κ 3% low and 37% (76 cases); Tauc gap 13% low and 23% (31 cases, and 1 with no value). Over amorphous materials of all sorts, they were 1% high and 2% for 50 bond lengths, and 1% high and 13% for 53 coordination numbers. No formation energy or thermal conductivity was compared. Those cases had ε∞ from VASP's finite field at one k-point, so the index and κ with our DFT code's ε∞ haven't been compared with measurements.", "properties": {"density": {"bar": "met", "least_change_taken_as_resolved": "12%"}, "Young's modulus": {"bar": "missed, with an error in a change of 21% (23% among films), against a bar of 11% and 64% for predicting no change", "least_change_taken_as_resolved": "26%"}, "refractive index": {"bar": "missed, with an error in a change of 4.1% among films, against a bar of 3.5% and 19% for predicting no change", "least_change_taken_as_resolved": "7%"}, "dielectric constant κ": {"bar": "missed, with an error in a change of 37% (45% among films), against a bar of 15% and 90% for predicting no change", "least_change_taken_as_resolved": "57%"}, "mean bond length": {"bar": "missed, with an error in a change of 2.7% among films, against a bar of 2% and 22% for predicting no change", "least_change_taken_as_resolved": "4%"}, "mean coordination number": {"bar": "missed, with an error in a change of 13% (15% among films), against a bar of 10% and 69% for predicting no change", "least_change_taken_as_resolved": "17%"}}}, "atoms_in_the_cell": {"In": 28, "O": 62, "W": 4, "Zn": 8}, "density_g_per_cm3": 6.72, "youngs_modulus_gpa": 91.24, "mean_coordination": 5.225, "mean_bond_length_angstrom": 2.098, "formation_energy_ev_per_atom": -1.802, "static_dielectric_constant": 15.547, "refractive_index": 2.155, "tauc_gap_ev": 2.521, "bulk_modulus_gpa": 92.72, "shear_modulus_gpa": 34.147, "electronic_dielectric_constant": 4.383, "hse06_gap_between_levels_at_gamma_ev": 2.459, "failures": [], "structure_from_the_learned_potential": {"cubic_cell_side_angstrom": 11.092, "positions_angstrom": {"In": [[7.922, 5.049, 2.072], [10.879, 4.302, 3.041], [5.47, 6.472, 10.964], [7.618, 2.365, 3.949], [8.057, 10.093, 5.103], [0.505, 1.328, 4.917], [5.643, 7.59, 2.937], [3.041, 4.812, 1.387], [9.829, 7.35, 3.095], [9.883, 10.889, 2.177], [11.005, 5.087, 10.999], [6.464, 10.679, 2.355], [2.014, 7.883, 10.625], [1.664, 10.194, 7.614], [8.5, 8.399, 0.278], [9.309, 0.997, 7.241], [2.595, 4.485, 4.906], [8.954, 2.453, 0.329], [10.589, 11.019, 9.9], [8.304, 5.665, 9.361], [6.997, 0.5, 10.084], [7.37, 8.792, 8.252], [2.691, 4.947, 9.069], [5.938, 3.568, 9.964], [1.618, 1.77, 1.622], [4.717, 9.053, 5.602], [10.584, 7.989, 8.736], [9.014, 6.296, 5.967]], "O": [[1.879, 5.802, 11.027], [9.201, 9.433, 9.595], [0.29, 5.774, 6.172], [3.764, 2.72, 4.525], [5.676, 1.758, 8.889], [0.281, 8.74, 6.953], [3.221, 2.811, 9.32], [0.964, 9.407, 9.627], [6.49, 3.854, 3.021], [9.526, 4.78, 7.576], [1.993, 0.823, 10.822], [4.682, 0.485, 11.069], [10.023, 5.724, 1.703], [6.991, 5.676, 5.834], [6.82, 2.206, 0.38], [4.627, 6.232, 1.767], [7.586, 7.185, 2.155], [5.182, 9.243, 1.532], [0.54, 7.899, 4.084], [4.066, 7.942, 10.099], [9.342, 5.432, 4.115], [0.797, 3.625, 1.248], [2.373, 0.511, 5.543], [9.364, 4.062, 10.313], [9.091, 3.06, 2.45], [4.304, 4.776, 10.532], [7.083, 7.501, 10.086], [3.331, 0.015, 8.494], [10.703, 2.631, 6.486], [5.78, 8.025, 7.031], [0.627, 4.099, 9.006], [10.426, 0.99, 0.565], [0.552, 0.583, 2.953], [0.159, 0.484, 8.025], [2.04, 4.131, 6.893], [2.081, 8.455, 1.491], [1.558, 6.833, 8.644], [4.313, 5.626, 5.346], [6.045, 10.005, 9.256], [7.764, 1.845, 5.947], [6.325, 9.327, 4.126], [5.007, 0.215, 5.782], [8.765, 7.269, 7.79], [1.059, 3.153, 4.179], [6.601, 4.864, 8.413], [8.24, 0.284, 3.395], [3.282, 0.241, 2.999], [3.526, 2.795, 1.507], [7.752, 10.476, 0.735], [9.036, 8.244, 4.911], [4.231, 5.85, 7.948], [8.823, 1.26, 9.349], [3.0, 8.676, 6.824], [7.884, 10.476, 7.082], [5.323, 3.421, 6.549], [2.002, 5.465, 3.156], [5.653, 1.23, 3.364], [3.817, 8.305, 3.858], [9.928, 8.907, 1.702], [10.159, 11.013, 5.402], [9.909, 6.813, 10.317], [7.03, 5.02, 0.11]], "W": [[5.506, 5.162, 6.691], [3.888, 0.982, 4.537], [0.146, 4.2, 7.263], [3.482, 1.139, 9.858]], "Zn": [[4.197, 7.812, 8.178], [2.109, 7.403, 3.154], [10.837, 9.191, 5.182], [1.558, 7.24, 6.69], [3.356, 9.564, 2.261], [5.388, 2.667, 1.929], [5.018, 9.515, 10.73], [6.147, 1.66, 7.014]]}}, "structure_relaxed_by_dft": {"cubic_cell_side_angstrom": 11.053, "positions_angstrom": {"In": [[7.897, 5.022, 2.068], [10.857, 4.29, 3.035], [5.453, 6.471, 10.963], [7.616, 2.377, 3.96], [8.02, 10.061, 5.092], [0.517, 1.316, 4.902], [5.611, 7.553, 2.967], [3.024, 4.786, 1.388], [9.771, 7.319, 3.082], [9.837, 10.855, 2.176], [10.974, 5.07, 10.96], [6.439, 10.641, 2.341], [1.989, 7.862, 10.583], [1.675, 10.191, 7.525], [8.489, 8.374, 0.271], [9.279, 1.005, 7.219], [2.591, 4.492, 4.887], [8.94, 2.44, 0.329], [10.6, 10.995, 9.864], [8.274, 5.658, 9.333], [6.989, 0.491, 10.057], [7.345, 8.763, 8.22], [2.681, 4.933, 9.042], [5.91, 3.559, 9.939], [1.615, 1.735, 1.606], [4.696, 9.033, 5.599], [10.555, 7.977, 8.695], [9.006, 6.267, 5.945]], "O": [[1.872, 5.795, 11.004], [9.172, 9.427, 9.555], [0.255, 5.756, 6.153], [3.741, 2.723, 4.52], [5.631, 1.741, 8.884], [0.275, 8.731, 6.915], [3.224, 2.818, 9.247], [0.979, 9.389, 9.568], [6.468, 3.829, 3.022], [9.484, 4.754, 7.582], [1.992, 0.831, 10.747], [4.667, 0.467, 11.05], [9.997, 5.71, 1.691], [6.995, 5.626, 5.816], [6.805, 2.185, 0.396], [4.603, 6.201, 1.794], [7.551, 7.16, 2.152], [5.175, 9.186, 1.532], [0.521, 7.84, 4.089], [4.042, 7.9, 10.07], [9.288, 5.376, 4.093], [0.801, 3.6, 1.238], [2.375, 0.482, 5.537], [9.316, 4.066, 10.294], [9.075, 3.032, 2.445], [4.287, 4.782, 10.503], [7.061, 7.475, 10.053], [3.343, 0.006, 8.449], [10.651, 2.629, 6.444], [5.77, 7.977, 7.003], [0.631, 4.044, 9.003], [10.422, 0.986, 0.573], [0.546, 0.556, 2.952], [0.175, 0.512, 7.982], [2.024, 4.127, 6.861], [2.061, 8.458, 1.476], [1.528, 6.789, 8.605], [4.338, 5.606, 5.276], [6.028, 9.969, 9.226], [7.744, 1.867, 5.949], [6.299, 9.293, 4.117], [4.991, 0.212, 5.785], [8.744, 7.25, 7.758], [1.081, 3.129, 4.149], [6.574, 4.844, 8.382], [8.196, 0.3, 3.393], [3.227, 0.278, 2.968], [3.518, 2.773, 1.477], [7.757, 10.445, 0.747], [8.981, 8.209, 4.889], [4.204, 5.813, 7.888], [8.803, 1.279, 9.328], [2.988, 8.631, 6.8], [7.82, 10.472, 7.067], [5.287, 3.376, 6.536], [1.972, 5.453, 3.141], [5.612, 1.212, 3.37], [3.781, 8.308, 3.851], [9.908, 8.876, 1.702], [10.107, 10.98, 5.378], [9.889, 6.81, 10.288], [6.995, 5.0, 0.118]], "W": [[5.498, 5.119, 6.66], [3.894, 0.988, 4.506], [0.142, 4.177, 7.26], [3.504, 1.147, 9.8]], "Zn": [[4.18, 7.767, 8.153], [2.099, 7.401, 3.144], [10.792, 9.172, 5.143], [1.531, 7.215, 6.635], [3.344, 9.564, 2.238], [5.376, 2.65, 1.91], [4.979, 9.484, 10.693], [6.109, 1.59, 6.995]]}}, "run_times": ["r²SCAN response to a field in our DFT code, 4 runs (97 to 104 atoms): 32 to 41 s each on one H100."]}